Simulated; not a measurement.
{"formula": "Ti4InAl", "space_group": "C2/m", "property": "relaxed structure and formation energy", "method": {"name": "r²SCAN", "program": "dft", "known_error": "On alloys and other crystals with few anions or none in our tests, it missed measured formation enthalpies by 0.05 eV per atom and volumes by 1.5% on average. Its competing phases and elements may have used any of our builds. Put on one zero, their energies agreed within 0.13 meV per atom in nine of ten, but about one magnetic run in fifty ended in another state."}, "notes": ["A learned potential took the relaxation's first steps, and DFT finished it. No distortion of lower symmetry was looked for, except any that an order of spins or orbitals brings, so the crystal may be unstable against one.", "The hull is built from a list of measured and predicted phases of these elements, in the same method. Most of those were relaxed by a learned potential and then loosely by DFT, which in a few left the potential's cell as it was.", "In our tests the cohesive energies of 22 transition metals missed by 0.4 eV per atom on average, and a compound carries its elements' errors in proportion.", "The states at the Fermi level are averaged over about 0.1 eV.", "A label such as Ti1 counts that element's sites, in the structure's order.", "The formation energy is relative to ω-Ti (lower in r²SCAN than its usual form), tetragonal In and fcc Al.", "Our list of phases has no other structure of this formula, so none was compared."], "caution": "Some of these results are doubtful; see the notes after them.", "values": {"formation_energy_eV_per_atom": -0.247, "energy_above_hull_meV_per_atom": 39, "cohesive_energy_eV_per_atom": 4.37, "band_gap_eV": 0.0, "states_at_fermi_level_per_eV_per_atom": 0.44, "unenhanced_sommerfeld_coefficient_mJ_per_K2_per_mol_of_atoms": 1.04, "density_g_per_cm3": 5.25, "volume_Å3_per_atom": 17.57, "magnetic_order": "antiferromagnetic", "kind_of_order_is_decided_in_this_method": true, "net_moment_μB_per_formula_unit": 0.0, "dimensions_of_bonding": 3, "is_polar": false, "nearest_neighbours_Å": {"Ti–Ti": 2.79, "Ti–Al": 2.83, "Ti–In": 2.93}, "neighbours": {"Ti1": "2 Al at 2.83 Å, 7 Ti at 2.86 to 3.04 Å and 3 In (2 at 2.93 and 1 at 2.99 Å) [cuboctahedron]", "Ti2": "7 Ti at 2.79 to 3.04 Å, 3 Al (2 at 2.83 and 1 at 2.99 Å) and 2 In at 2.93 Å [cuboctahedron]", "In": "10 Ti (8 at 2.93 and 2 at 2.99 Å) and 2 In at 3.04 Å [cuboctahedron]", "Al": "10 Ti (8 at 2.83 and 2 at 2.99 Å) and 2 Al at 3.04 Å [cuboctahedron]"}, "shortest_distances_of_other_pairs_Å": {"In–Al": 3.86}, "lowest_mixture_of_other_formulas": [{"formula": "Ti2In", "space_group": "I4/mmm", "share_of_atoms": 0.5, "formation_energy_eV_per_atom": -0.227, "structure_is_from": "OQMD"}, {"formula": "Ti3Al", "space_group": "P6_3/mmc", "share_of_atoms": 0.333, "formation_energy_eV_per_atom": -0.296, "structure_is_from": "the Materials Project"}, {"formula": "TiAl", "space_group": "P4/mmm", "share_of_atoms": 0.167, "formation_energy_eV_per_atom": -0.444, "structure_is_from": "the Materials Project"}], "energy_above_that_mixture_meV_per_atom": 39}, "structure": {"cell": {"a": 9.777, "b": 3.035, "c": 7.727, "beta": 113.13}, "sites": [["Ti", "4i", 0.3326, 0, 0.1759], ["Ti", "4i", 0.3329, 0, 0.6582], ["In", "2a", 0, 0, 0], ["Al", "2c", 0, 0, 0.5]], "relaxed_in": "r²SCAN", "before_relaxation": {"source": "a calculated one from the Alexandria database", "space_group": "C2/m", "cell": {"a": 9.872, "b": 3.024, "c": 7.644, "beta": 112.64}, "sites": [["Ti", "4i", 0.3316, 0, 0.1755], ["Ti", "4i", 0.3324, 0, 0.6578], ["In", "2a", 0, 0, 0], ["Al", "2c", 0, 0, 0.5]]}}, "notes_on_the_results": {"notes": ["Only some starts reach its moments, and DFT often gives such a metal moments that the real one lacks, so this one's may not be real.", "In its magnetic order, a distortion strains the crystal by up to 0.8% and shifts atoms by up to 0.02 Å, which is averaged out in the structure that is given."]}, "run_times": {"relaxation_and_ground_state": ["The learned potential PET-MAD, first guess at the structure, which DFT may not use (6 atoms): 12 s on 4 vCPUs (AMD EPYC).", "r²SCAN single point, 16 runs (6 atoms): from 9 s (120 k-points, spin-polarised) to 32 s (432 k-points, spin-polarised, light settings) on 4 vCPUs (AMD EPYC), summing to 5.2 min.", "r²SCAN single point, 10 runs (12 atoms): from 8 s (216 k-points, light settings) to 41 s (480 k-points, spin-polarised) on 16 vCPUs (AMD EPYC), summing to 3.2 min.", "r²SCAN relaxation, 3 runs: from 9 s (6 atoms, 400 k-points, 6 steps) to 60 s (12 atoms, 210 k-points, spin-polarised, 8 steps) on 16 vCPUs (AMD EPYC), summing to 80 s.", "r²SCAN single point with band energies (12 atoms, 480 k-points, bands at 554 k-points, spin-polarised): 76 s on 16 vCPUs (AMD EPYC).", "Together these used 1.9 vCPU-hours."]}}